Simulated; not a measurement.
{"formula": "BaMoO4", "space_group": "P2_1/m", "property": "Bader charges", "method": {"name": "r²SCAN, with Bader's analysis of the density", "program": "our DFT code", "known_error": "In our tests on over 100 crystals, our DFT code's and VASP's mean charges of an element differed by 0.01 e in the median, and by about 0.3 e at most, in perchlorates, where our DFT code's match a calculation with all the electrons."}, "notes": ["Sites are numbered by element in the order of the structure's list, and are given only where an element's atoms differ by 0.05 e or more.", "A Bader charge is not an oxidation state: in a salt it's usually smaller, and in an alloy it also counts how the atoms share the space.", "Our own script averages the atoms' charges, and gives any maximum of the density on a bond between two like atoms of a non-metal or metalloid to those atoms.", "The remaining notes are on the crystal's structure and ground state.", "In a wide-gap oxide of Ti, V, Nb, Ta, Mo or W, the gap in r²SCAN is typically 0 to 15% below the measured edge of absorption, by our tests."], "caution": "The crystal's structure or ground state is in some doubt; see the notes after the results.", "structure": {"cell": {"a": 4.746, "b": 5.871, "c": 7.492, "beta": 98.77}, "sites": [["Ba", "2e", 0.1579, 0.25, 0.3157], ["Mo", "2e", 0.4341, 0.25, 0.789], ["O", "2e", 0.3615, 0.25, 0.012], ["O", "2e", 0.8044, 0.25, 0.7893], ["O", "4f", 0.3055, 0.0088, 0.6559]], "relaxed_in": "r²SCAN", "starting_structure": "a calculated one from the Alexandria database"}, "values": {"mean_charges_e": {"Ba": 1.68, "Mo": 2.69, "O": -1.09}, "charges_of_unlike_sites_e": {"O1": -1.08, "O2": -1.06, "O3": -1.12}, "mean_basin_volumes_Å3": {"Ba": 24.9, "Mo": 10.5, "O": 16.9}}, "ground_state": {"method": "r²SCAN", "program": "our DFT code", "energy_above_hull_meV_per_atom": 55, "magnetic_order": "none"}, "notes_on_the_results": {"notes": ["The remaining notes are on the crystal's structure and ground state.", "The crystal lies 55 meV per atom above another structure of this formula, a measured one (COD 2300459) in space group I4_1/a."]}, "run_times": {"this_property": ["Our DFT code, r²SCAN single point with Bader charges (12 atoms, 200 k-points): 23 s on 4 vCPUs (AMD EPYC)."]}}